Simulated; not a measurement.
{"material": "amorphous Ge₂₇Sb₂₅S₂₄Se₂₄", "family": "selector and phase-change alloys", "design": {"base": "Ge", "second": "Sb", "second_percent": 25, "third": "S", "third_percent": 24, "fourth": "Se", "fourth_percent": 24}, "nominal_atomic_percent": {"Ge": 27.0, "S": 24.0, "Sb": 25.0, "Se": 24.0}, "method": "One cell of this glass, which learned potentials quenched from the melt and DFT then relaxed. One cell's values scatter about the glass's. The melts were cooled under a load, which was chosen to bring six trial glasses near their measured densities. So fast a quench leaves more disorder than a real glass has, and the composition may really crystallise or unmix. VASP then calculated the cells in r²SCAN+rVV10 at one k-point, without spin. A cell counts as relaxed if no force is over 0.15 eV/Å. A learned potential proposes how the ions follow a strain or a field, and directions in which it slides are pinned. That can leave one cell's modulus a fifth too high. The moduli are Voigt's averages, an upper bound. Neighbours are counted within 0.4 Å of the sum of their covalent radii but not across four-membered rings, and their means are over the atoms. The mean bond length averages each kind of bond's median. The formation energy is from the elements' crystals and molecules, whose runs had their own cutoff and k-meshes, with no correction. The electrons' responses are plain r²SCAN's. The spectrum is of independent electrons on a finer mesh, with the empty bands raised by HSE06's shift. Tauc's line is fitted where α is 100,000 to 400,000 per cm. The index is at 1550 nm, from that spectrum alone. The index leaves out the defects' absorption, below the Tauc gap or under 0.25 eV in r²SCAN. A nearly gapless cell's index can be a fifth from the others'.", "check_against_measurements": {"summary": "Against measurements on chalcogenide films and glasses, this method's mean error, and its root-mean-square error in a change, were: density 3% low and 4% (32 cases, and 1 with no value); Young's modulus 14% low and 20% (32 cases); index 7% high and 11% (18 cases); dielectric constant κ 4% high and 24% (8 cases, and 2 with no value); Tauc gap 22% low and 29% (27 cases). Over amorphous materials of all sorts, they were 1% high and 2% for 50 bond lengths, and 1% high and 13% for 53 coordination numbers. Between like materials the Tauc gap did no better than predicting no change. There were too few cases to judge dielectric constant κ. No formation energy or thermal conductivity was compared.", "properties": {"density": {"bar": "met", "least_change_taken_as_resolved": "10%"}, "Young's modulus": {"bar": "missed, with an error in a change of 20%, against a bar of 13% and 44% for predicting no change", "least_change_taken_as_resolved": "22%"}, "refractive index": {"bar": "missed, with an error in a change of 11%, against a bar of 3.5% and 22% for predicting no change", "least_change_taken_as_resolved": "13%"}, "mean bond length": {"bar": "missed, with an error in a change of 2.7% among films, against a bar of 2% and 22% for predicting no change", "least_change_taken_as_resolved": "4%"}, "mean coordination number": {"bar": "missed, with an error in a change of 13% (15% among films), against a bar of 10% and 69% for predicting no change", "least_change_taken_as_resolved": "17%"}}, "failed": {"Tauc gap, between like materials": "an error in a change of 29%, against a bar of 9% and 24% for predicting no change"}}, "atoms_in_the_cell": {"Ge": 28, "S": 25, "Sb": 26, "Se": 25}, "density_g_per_cm3": 4.664, "youngs_modulus_gpa": 29.243, "mean_coordination": 2.846, "mean_bond_length_angstrom": 2.52, "formation_energy_ev_per_atom": -0.121, "bulk_modulus_gpa": 20.53, "shear_modulus_gpa": 11.58, "failures": [], "structure_from_the_learned_potential": {"cubic_cell_side_angstrom": 14.169, "positions_angstrom": {"Ge": [[1.866, 3.558, 9.508], [7.439, 8.637, 11.729], [10.705, 7.192, 11.157], [0.664, 5.47, 12.111], [9.323, 3.605, 2.191], [5.539, 0.697, 13.353], [4.263, 9.799, 9.809], [7.358, 1.261, 9.402], [3.663, 4.14, 14.071], [7.113, 12.1, 11.84], [12.994, 8.036, 8.267], [13.661, 2.346, 5.834], [10.399, 7.259, 13.666], [12.014, 12.053, 9.708], [3.807, 11.559, 13.353], [4.578, 1.704, 7.631], [6.398, 13.212, 0.897], [13.654, 7.677, 0.401], [7.754, 2.609, 7.339], [8.323, 1.073, 12.447], [10.793, 10.559, 6.801], [9.637, 2.638, 5.691], [2.765, 1.677, 4.642], [1.133, 10.943, 8.278], [9.123, 9.237, 3.955], [12.061, 0.392, 11.69], [5.879, 8.358, 2.972], [11.895, 5.223, 10.125]], "S": [[6.106, 1.771, 6.029], [5.353, 7.488, 5.093], [12.948, 3.981, 3.197], [8.593, 7.081, 10.383], [1.035, 8.632, 8.707], [13.908, 7.492, 12.274], [13.292, 5.852, 8.423], [3.855, 9.367, 2.565], [2.725, 2.367, 11.313], [7.044, 10.451, 3.778], [11.513, 12.429, 11.996], [5.343, 0.284, 9.149], [2.586, 3.847, 5.361], [0.003, 0.559, 12.582], [8.677, 13.06, 0.778], [10.715, 4.6, 5.618], [9.103, 10.238, 12.318], [7.464, 2.752, 11.028], [11.668, 8.891, 0.415], [2.244, 5.656, 10.612], [8.133, 2.668, 3.958], [2.985, 0.491, 6.605], [10.376, 3.939, 9.151], [1.425, 4.796, 14.092], [4.616, 13.171, 11.982]], "Sb": [[8.886, 13.258, 4.288], [1.851, 0.18, 10.8], [2.725, 9.483, 11.999], [11.625, 2.132, 2.151], [12.183, 6.196, 2.441], [1.87, 4.651, 3.177], [3.252, 1.524, 0.49], [4.815, 7.933, 13.28], [3.065, 8.432, 5.369], [5.008, 5.327, 12.041], [0.436, 0.622, 8.024], [13.46, 10.553, 2.881], [7.115, 5.169, 7.427], [6.718, 4.926, 4.561], [4.85, 1.793, 2.894], [7.797, 4.987, 13.004], [13.862, 12.214, 6.449], [9.105, 6.13, 3.101], [2.588, 6.778, 7.668], [6.748, 10.524, 6.317], [9.897, 5.812, 7.599], [0.042, 12.201, 13.629], [2.86, 7.57, 1.229], [7.951, 7.284, 0.638], [8.846, 10.567, 0.611], [11.365, 0.844, 4.808]], "Se": [[5.959, 10.867, 0.28], [0.235, 11.569, 10.371], [8.789, 8.875, 6.478], [13.247, 3.819, 11.464], [1.182, 6.985, 4.127], [8.075, 12.732, 6.697], [10.721, 1.932, 12.77], [3.466, 11.389, 8.176], [5.686, 13.501, 3.185], [11.469, 5.187, 0.165], [12.788, 12.718, 1.577], [10.661, 11.253, 4.285], [2.364, 12.663, 0.741], [7.596, 3.039, 0.607], [4.15, 3.862, 8.436], [11.544, 9.058, 9.851], [0.844, 9.718, 0.831], [12.135, 0.52, 9.26], [8.699, 13.677, 10.276], [0.561, 1.015, 4.07], [1.193, 11.453, 4.442], [12.408, 8.73, 6.091], [4.771, 7.691, 8.794], [4.282, 5.383, 2.047], [6.628, 10.413, 9.943]]}}, "structure_relaxed_by_dft": {"cubic_cell_side_angstrom": 14.16, "positions_angstrom": {"Ge": [[1.892, 3.483, 9.469], [7.46, 8.758, 11.834], [10.674, 7.17, 11.115], [0.749, 5.457, 12.024], [9.287, 3.576, 2.165], [5.38, 0.812, 13.304], [4.221, 9.916, 9.768], [7.363, 1.178, 9.355], [3.709, 4.077, 14.04], [7.203, 12.179, 11.789], [12.931, 7.97, 8.255], [13.614, 2.206, 5.896], [10.467, 7.34, 13.6], [11.871, 12.215, 9.704], [3.817, 11.614, 13.343], [4.58, 1.556, 7.592], [6.331, 13.256, 0.823], [13.687, 7.594, 0.316], [7.737, 2.504, 7.31], [8.252, 1.076, 12.468], [11.388, 10.797, 6.704], [9.596, 2.579, 5.678], [2.774, 1.696, 4.653], [0.985, 10.999, 8.172], [9.055, 8.965, 4.472], [12.024, 0.464, 11.836], [5.966, 8.261, 2.996], [11.88, 5.19, 10.168]], "S": [[6.1, 1.654, 5.978], [5.347, 7.38, 5.115], [12.909, 4.002, 3.134], [8.507, 7.096, 10.461], [0.977, 8.664, 8.664], [13.963, 7.448, 12.151], [13.255, 5.8, 8.45], [3.931, 9.26, 2.515], [2.704, 2.353, 11.351], [7.164, 10.342, 3.845], [11.495, 12.492, 12.066], [5.398, 0.096, 9.053], [2.643, 3.87, 5.361], [14.118, 0.672, 12.759], [8.632, 13.157, 0.795], [10.719, 4.514, 5.71], [9.087, 10.452, 12.246], [7.352, 2.696, 10.953], [11.792, 8.967, 0.217], [2.324, 5.628, 10.508], [8.099, 2.677, 3.951], [2.91, 0.448, 6.57], [10.242, 3.977, 9.271], [1.492, 4.793, 14.027], [4.503, 13.235, 11.948]], "Sb": [[9.047, 13.047, 4.205], [1.717, 0.211, 10.921], [2.688, 9.564, 11.946], [11.618, 2.083, 2.201], [12.034, 6.213, 2.561], [1.851, 4.744, 3.228], [3.12, 1.478, 0.584], [4.739, 7.886, 13.174], [3.13, 8.593, 5.275], [5.032, 5.271, 11.954], [0.325, 0.585, 8.115], [13.562, 10.279, 2.803], [7.06, 5.072, 7.494], [6.597, 4.92, 4.642], [4.82, 1.753, 2.881], [7.849, 5.031, 12.913], [13.861, 12.248, 6.173], [9.021, 6.151, 3.014], [2.532, 6.946, 7.575], [6.797, 10.734, 6.4], [9.814, 5.792, 7.627], [0.105, 12.238, 13.739], [2.835, 7.482, 1.17], [7.994, 7.408, 0.491], [9.146, 10.743, 0.59], [11.345, 0.782, 4.865]], "Se": [[5.892, 10.925, 0.232], [0.088, 11.595, 10.281], [8.614, 9.001, 6.906], [13.287, 3.798, 11.47], [1.165, 7.075, 4.192], [8.404, 12.808, 6.691], [10.629, 1.99, 12.879], [3.339, 11.448, 8.124], [5.585, 13.438, 3.119], [11.419, 5.254, 0.21], [12.846, 12.606, 1.728], [10.732, 10.984, 4.199], [2.427, 12.682, 0.855], [7.555, 3.053, 0.542], [4.207, 3.699, 8.436], [11.541, 9.037, 9.867], [0.914, 9.702, 0.697], [12.098, 0.671, 9.392], [8.789, 13.654, 10.222], [0.607, 1.112, 3.955], [1.294, 11.055, 4.385], [12.36, 8.543, 6.052], [4.714, 7.795, 8.782], [4.31, 5.385, 2.042], [6.589, 10.468, 9.909]]}}, "run_times": ["melt and quench on a learned NEP in LAMMPS, and an anneal on PET-MAD-S 1.6, 6 runs (96 to 104 atoms): 989 to 1,549 s each on 4 vCPUs (AMD EPYC).", "r²SCAN+rVV10 relaxation in VASP, 6 runs (96 to 104 atoms): 461 to 2,947 s each on 16 vCPUs (AMD EPYC, Intel Xeon).", "r²SCAN response to a field in VASP, 4 runs (96 to 104 atoms): 1,153 to 3,457 s each on 16 vCPUs (AMD EPYC, Intel Xeon).", "r²SCAN+rVV10 force constants in VASP, 4 runs (96 to 104 atoms): 449 to 819 s each on 16 vCPUs (AMD EPYC, Intel Xeon).", "r²SCAN+rVV10 elastic constants in VASP, 6 runs (96 to 104 atoms): 638 to 1,421 s each on 16 vCPUs (AMD EPYC, Intel Xeon).", "HSE06 levels in VASP, 4 runs (96 to 104 atoms): 177 to 248 s each on 16 vCPUs (AMD EPYC, Intel Xeon).", "r²SCAN optical spectrum in VASP, 4 runs (96 to 104 atoms): 375 to 641 s each on 16 vCPUs (AMD EPYC, Intel Xeon)."]}